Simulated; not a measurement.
{"formula": "BaSr2Pt9", "space_group": "R-3m", "property": "electric field gradients and quadrupole couplings", "method": {"name": "r²SCAN", "program": "dft", "known_error": "These runs use's own PAW data, which differ from the ground state's."}, "notes": ["The gradients are for atoms at rest. Vzz is the tensor's principal value of largest size. A coupling is the size of eQVzz/h, for the isotope's tabulated quadrupole moment Q (Stone, IAEA, INDC(NDS)-0833, 2021). A site's number counts its element's sites in the structure's order.", "Spin–orbit coupling is left out, which can move the gradients at and beside Pt. In our tests it moved some heavy elements' by next to nothing, and Bi's in Bi₂Se₃ by over half."], "caution": "Some of these results are doubtful; see the notes after them.", "values": {"sites": {"Ba": {"Vzz_1e21_V_per_m2": 14.2, "asymmetry": 0.0, "isotope": "137Ba", "quadrupole_coupling_size_MHz": 81.0, "highest_NQR_line_MHz": 40.5}, "Sr": {"Vzz_1e21_V_per_m2": 0.9, "asymmetry": 0.0, "isotope": "87Sr", "quadrupole_coupling_size_MHz": 6.64, "highest_NQR_line_MHz": 1.11}, "Pt1": {"Vzz_1e21_V_per_m2": -23.0, "asymmetry": 0.0, "Vzz_axis": "along c"}, "Pt2": {"Vzz_1e21_V_per_m2": -16.0, "asymmetry": 0.0, "Vzz_axis": "along c"}, "Pt3": {"Vzz_1e21_V_per_m2": -19.4, "asymmetry": 0.6, "Vzz_axis": "at 37° to its shortest bond (to Pt)"}}}, "structure": {"cell": {"a": 5.539, "c": 26.549}, "sites": [["Ba", "3a", 0, 0, 0], ["Sr", "6c", 0, 0, 0.1409], ["Pt", "3b", 0, 0, 0.5], ["Pt", "6c", 0, 0, 0.3314], ["Pt", "18h", 0.166, 0.834, 0.25]], "relaxed_in": "r²SCAN", "starting_structure": "a calculated one from the Alexandria database"}, "ground_state": {"method": "r²SCAN", "program": "dft", "energy_above_hull_meV_per_atom": 0, "magnetic_order": "none"}, "notes_on_the_results": {"notes": ["By Löwdin's projections in the DFT code, Pt1's d orbitals hold 8.97 electrons, and dxy + dx²−y² − (dxz + dyz)/2 − dz² is +0.22, with z along the axis of Vzz; Pt2's d orbitals hold 9.05 electrons, and dxy + dx²−y² − (dxz + dyz)/2 − dz² is +0.23, with z along the axis of Vzz; Pt3's d orbitals hold 8.98 electrons, and dxy + dx²−y² − (dxz + dyz)/2 − dz² is +0.20, with z along the axis of Vzz. These counts move charge from anions to cations, so they compare only between sites with like neighbours, and to about 0.03 electron. A positive imbalance makes Vzz more positive, but uneven p orbitals, which aren't counted, often outweigh it.", "The gradient at Pt1, Pt2 and Pt3 is what is left of large parts that cancel.", "At Ba and Sr, a coarser mesh of k-points may change the gradient by up to a quarter, or by 0.04 × 10²¹ V/m² where it is small.", "We haven't compared a gradient at Pt1, Pt2 and Pt3 with measurement, so the known error doesn't cover it."]}, "run_times": {"this_property": ["r²SCAN single point with electric field gradients (12 atoms, 864 k-points): 71 s on 4 vCPUs (Intel Xeon).", "r²SCAN single point with electric field gradients on a coarser k-mesh as a check (12 atoms, 392 k-points): 20 s on 4 vCPUs (Intel Xeon).", "r²SCAN single point (12 atoms, 392 k-points): 38 s on 4 vCPUs (AMD EPYC).", "Together these used 8.6 vCPU-minutes."]}}